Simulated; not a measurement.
{"formula": "RbKCl2F8", "space_group": "I-4", "property": "relaxed structure and formation energy", "method": {"name": "r²SCAN", "program": "dft", "known_error": "On oxides and halides in our tests, it missed measured formation enthalpies by 0.07 eV per atom and volumes by 1% on average. Its competing phases and elements may have used any of our builds. Put on one zero, their energies agreed within 0.13 meV per atom in nine of ten, but about one magnetic run in fifty ended in another state."}, "notes": ["A learned potential took the relaxation's first steps, and DFT finished it. No distortion of lower symmetry was looked for, except any that an order of spins or orbitals brings, so the crystal may be unstable against one.", "The hull is built from a list of measured and predicted phases of these elements, in the same method. Most of those were relaxed by a learned potential and then loosely by DFT, which in a few left the potential's cell as it was.", "A label such as Cl1 counts that element's sites, in the structure's order.", "The formation energy is relative to bcc Rb, bcc K, Cl₂ molecules and F₂ molecules.", "Our list of phases has no other structure of this formula, so none was compared.", "The gap of a halide in r²SCAN is typically 25 to 35% too narrow, by our tests."], "values": {"formation_energy_eV_per_atom": -1.512, "energy_above_hull_meV_per_atom": 35, "cohesive_energy_eV_per_atom": 2.45, "band_gap_eV": 3.86, "gap_is_direct": false, "least_direct_gap_eV": 3.96, "density_g_per_cm3": 2.94, "volume_Å3_per_atom": 16.38, "magnetic_order": "none", "dimensions_of_bonding": 3, "is_polar": false, "nearest_neighbours_Å": {"Cl–F": 1.82, "K–F": 2.67, "Rb–F": 2.91}, "neighbours": {"Rb": "8 F (4 at 2.91 and 4 at 3.05 Å) [4 more F at 3.61 Å]", "K": "8 F (4 at 2.67 and 4 at 2.93 Å)", "Cl1": "4 F at 1.82 Å", "Cl2": "4 F at 1.82 Å", "F1": "1 Cl at 1.82 Å, 1 Rb at 2.91 Å and 1 K at 2.93 Å", "F2": "1 Cl at 1.82 Å, 1 K at 2.67 Å and 1 Rb at 3.05 Å"}, "lowest_mixture_of_other_formulas": [{"formula": "KClF4", "space_group": "I4/mcm", "share_of_atoms": 0.5, "formation_energy_eV_per_atom": -1.546, "structure_is_by_analogy": true}, {"formula": "RbClF4", "space_group": "C2/c", "share_of_atoms": 0.5, "formation_energy_eV_per_atom": -1.547, "structure_is_from": "Alexandria"}], "energy_above_that_mixture_meV_per_atom": 35}, "structure": {"cell": {"a": 6.03, "c": 10.812}, "sites": [["Rb", "2a", 0, 0, 0], ["K", "2c", 0, 0.5, 0.25], ["Cl", "2b", 0, 0, 0.5], ["Cl", "2d", 0, 0.5, 0.75], ["F", "8g", 0.0629, 0.2943, 0.493], ["F", "8g", 0.1176, 0.7776, 0.7549]], "relaxed_in": "r²SCAN", "before_relaxation": {"source": "a calculated one from the Alexandria database", "space_group": "I-4", "cell": {"a": 6.11, "c": 11.229}, "sites": [["Rb", "2a", 0, 0, 0], ["K", "2c", 0, 0.5, 0.25], ["Cl", "2b", 0, 0, 0.5], ["Cl", "2d", 0, 0.5, 0.75], ["F", "8g", 0.0693, 0.2921, 0.4927], ["F", "8g", 0.1122, 0.7789, 0.7556]]}}, "notes_on_the_results": {"notes": ["No moments survive from a start with parallel spins.", "The band gap is indirect, from Γ to a point near k = (0.5, 0, 0.03). The least direct gap lies at a point near k = (0.09, 0.36, 0). Here k is in the reciprocal axes of the conventional cell."]}, "run_times": {"relaxation_and_ground_state": ["The learned potential PET-MAD, first guess at the structure, which DFT may not use (12 atoms): 9 s on 4 vCPUs (Intel Xeon).", "r²SCAN single point, 2 runs (12 atoms): 19 s (4×4×4 k-mesh, spin-polarised) and 22 s (200 k-points) on 4 vCPUs (Intel Xeon).", "r²SCAN relaxation (12 atoms, 4×4×4 k-mesh, 5 steps): 23 s on 4 vCPUs (Intel Xeon).", "r²SCAN single point with band energies, 3 runs (12 atoms, 4×4×4 k-mesh): from 14 s (bands at 43 k-points) to 22 s (bands at 30 k-points) on 4 vCPUs (Intel Xeon), summing to 53 s.", "Together these used 8.4 vCPU-minutes."]}}